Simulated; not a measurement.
{"conductor": "MoP (WC type)", "space_group": "P-6m2 (187)", "shape": "a free-standing wire along [2-1-10]", "atoms_in_the_bare_cut's_repeat": "Mo3P3", "nominal_diameter_nm_at_r²SCAN's_lattice": 0.58, "series": ["The wires of MoP (WC type) along [2-1-10]"], "about": "The ballistic conductance counts the channels that are open along the current, with the atoms at rest. It's the most that this perfect periodic structure could pass, with ideal contacts, and isn't a resistivity: a real line conducts far less once it's longer than a mean free path, and roughness can scatter its surface's states most.", "method": "Plane-wave PAW DFT in VASP, in r²SCAN, PBEsol, RPBE and PBEsol+SOC, at 450 eV, with the datasets P and Mo_pv, about 11 Å of vacuum and no dipole correction. The structure is r²SCAN's, and in PBEsol and RPBE it's scaled evenly to that method's own bulk volume, without being relaxed again. PBEsol+SOC adds spin–orbit coupling to PBEsol's converged potential, without further self-consistency. The self-consistent run, which gives the work function, has a Gaussian smearing of 0.06 eV, and k-points that span 60 Å or more. In its fixed potential we took the bands and their slopes at 90 k-points in r²SCAN, on a mesh that is 6 times as fine near the Fermi level. Our own script then continued each level linearly across its cell of that mesh, found the chemical potential at 300 K, and averaged the number of open channels over the electrons' energies. The bulk's values are calculated likewise, along the same direction. The nominal diameter and cross-section are those of a cylinder that holds the conductor's atoms at the bulk's mean volume for an atom. The excess energy is at 0 K, over as much of the bulk crystal as its atoms make. 1 fΩ m² is 10⁻¹⁵ Ω m², and one quantum is 77.5 µS.", "structure_found_by": "Of the round cuts of about this diameter through the crystal, we took the one that breaks the fewest bonds for its girth and keeps near the formula, by a count of bonds and not by DFT. It keeps r²SCAN's bulk lattice along its axis, in the shortest repeat. PBEsol relaxed all its atoms, both as cut and from a shaken start with no symmetry. The shaken one ended no lower, to within 4 meV, so r²SCAN then relaxed the other. Longer repeats and other packings weren't searched, so it needn't be the lowest form, and a real wire might reconstruct or break up. r²SCAN's relaxation has 0.1 eV of smearing, and k-points that span 40 Å or more. With those it also tried a start with parallel moments and one with mixed signs. The cell is 0.010 eV lower with moments, so it was relaxed again with them, and the other methods start from those. Each method's final run also started from larger moments, whose state is taken, with no further relaxation, if it's over 3 meV lower. r²SCAN was also searched again with its final run's settings, from parallel and mixed moments, and the lowest settled state is taken if it's over 3 meV lower, in that method alone and with no further relaxation. Another magnetic order may be lower still.", "tests": "Our sums gave free electrons' exact conductance within 1% in one, two and three dimensions, but they can miscount at a node or a small gap, usually upwards, unless the mesh there is very fine. Several metals' bulk conductances are within about 1% of those that a second code, our DFT code, gave by another method, and CoSi's and CuAl2's within 3%. A finer mesh moved most tested bulks' by at most about 1%. In six wires, of Cu, Ru, Mo, NiAl, CoSi and NbAs, a cutoff of 600 eV, 5 Å more vacuum or denser k-points in the self-consistent run moved r²SCAN's conductance by at most 1.3%, its excess energy by 0.2% and its work function by 0.09 eV (2%). Two other settings matter more. ", "lab_check": "The conductance hasn't been checked against measurements. The work functions missed our check, on 24 clean faces of ten elements, in films of 1.5 nm or more, against Derry, Kern and Worth's recommended values (as arXiv:1902.07811 quotes them). On average r²SCAN's were 0.28 eV (5.9%) off, PBEsol's 0.20 eV (4.2%) and RPBE's 0.41 eV (8.7%), mostly too low, where our mark was 5%. Their changes between faces were 38 to 43% off, against a mark of 35%, though about 89% had the right sign.", "doubts": ["Some of these results are doubtful; see the notes after them."], "results": {"r²SCAN": {"ballistic_conductance_along": {"[2-1-10]": {"in_quanta_of_2e2_over_h": 3.11, "per_area_of_the_cross_section_per_fOhm_m2": 0.902, "the_bulk's_per_fOhm_m2": 0.6, "over_the_bulk's": 1.51, "quanta_with_the_chemical_potential_shifted_by_eV": {"-0.2": 2.7, "-0.1": 2.99, "+0.1": 2.88, "+0.2": 1.9}, "percent_in_the_up_spin": 53, "conductivity_over_the_bulk's_if_all_states_had_one_lifetime": 1.17}}, "density_of_states_at_the_chemical_potential_per_eV_and_atom_of_the_conductor": 0.569, "the_bulk's_density_of_states": 0.369, "work_function_eV": 4.27, "excess_energy_eV_per_atom": 1.428, "excess_energy_per_nominal_surface_J_m2": 2.32, "moments_in_the_atoms'_spheres_muB": {"least": -0.03, "most": 0.18, "sum": 0.19}}, "PBEsol": {"lengths_scaled_by": 0.993, "ballistic_conductance_along": {"[2-1-10]": {"in_quanta_of_2e2_over_h": 3.93, "per_area_of_the_cross_section_per_fOhm_m2": 1.15, "the_bulk's_per_fOhm_m2": 0.628, "over_the_bulk's": 1.84, "quanta_with_the_chemical_potential_shifted_by_eV": {"-0.2": 2.23, "-0.1": 2.95, "+0.1": 3.21, "+0.2": 1.2}, "conductivity_over_the_bulk's_if_all_states_had_one_lifetime": 1.43}}, "density_of_states_at_the_chemical_potential_per_eV_and_atom_of_the_conductor": 0.623, "the_bulk's_density_of_states": 0.384, "work_function_eV": 4.3, "excess_energy_eV_per_atom": 1.547, "excess_energy_per_nominal_surface_J_m2": 2.54, "moments_in_the_atoms'_spheres_muB": "none"}, "RPBE": {"lengths_scaled_by": 1.0061, "ballistic_conductance_along": {"[2-1-10]": {"in_quanta_of_2e2_over_h": 3.91, "per_area_of_the_cross_section_per_fOhm_m2": 1.12, "the_bulk's_per_fOhm_m2": 0.604, "over_the_bulk's": 1.85, "quanta_with_the_chemical_potential_shifted_by_eV": {"-0.2": 2.23, "-0.1": 2.88, "+0.1": 2.98, "+0.2": 1.18}, "conductivity_over_the_bulk's_if_all_states_had_one_lifetime": 1.45}}, "density_of_states_at_the_chemical_potential_per_eV_and_atom_of_the_conductor": 0.665, "the_bulk's_density_of_states": 0.408, "work_function_eV": 4.15, "excess_energy_eV_per_atom": 1.211, "excess_energy_per_nominal_surface_J_m2": 1.94, "moments_in_the_atoms'_spheres_muB": "none"}, "PBEsol+SOC": {"lengths_scaled_by": 0.993, "ballistic_conductance_along": {"[2-1-10]": {"in_quanta_of_2e2_over_h": 3.89, "per_area_of_the_cross_section_per_fOhm_m2": 1.14, "the_bulk's_per_fOhm_m2": 0.627, "over_the_bulk's": 1.82, "quanta_with_the_chemical_potential_shifted_by_eV": {"-0.2": 2.29, "-0.1": 2.98, "+0.1": 3.12, "+0.2": 1.23}, "conductivity_over_the_bulk's_if_all_states_had_one_lifetime": 1.4}}, "density_of_states_at_the_chemical_potential_per_eV_and_atom_of_the_conductor": 0.637, "the_bulk's_density_of_states": 0.385}}, "agreement_on_the_conductance_per_area": {"[2-1-10]": {"range_across_methods_as_percent_of_their_mean": 23, "it_is": "above the bulk's in every method"}}, "inside_the_wire": {"about": "In r²SCAN. The shares of the conductance along [2-1-10] weigh each state by its projections on the atoms' spheres, which favour d orbitals.", "a_bond_joins_atoms_of_the_ideal_cut_within_A": 2.94, "percent_of_the_bulk's_bonds_lost": 39, "mean_change_in_a_bond's_length_percent": 0.5, "widest_distance_across_between_nuclei_A": 4.8, "percent_of_atoms_that_lost_a_bond": 100, "percent_of_the_conductance_on_those": 100}, "structure_in_r²SCAN": {"repeat_A": [[3.2359, 0.0, 0.0]], "currents'_directions": {"[2-1-10]": [1.0, 0.0, 0.0]}, "atoms_A": [["P", 0.0, 5.068, 5.633], ["Mo", 0.0, 3.616, 7.585], ["Mo", 1.618, 3.158, 5.546], ["P", 0.0, 1.505, 5.973], ["P", 1.618, 4.864, 9.203], ["Mo", 0.0, 5.939, 7.889]], "their_moments_muB": [0.0, -0.05, 0.07, 0.0, 0.0, 0.24]}, "notes_on_the_results": {"doubts": ["It has moments in r²SCAN, unlike the bulk in these runs. r²SCAN tends to overestimate a metal's moments, so they may be too large or spurious.", "The methods differ by over half on the largest moment, which is part of their spread.", "Its moments gain only 10 meV, on few k-points, and weren't checked on denser ones, which removed some such gains in other wires."]}, "run_times": ["r²SCAN relaxation of a bulk crystal, in VASP, 2 runs (2 atoms): 23 to 80 s each on 16 vCPUs (AMD EPYC).", "r²SCAN bands of a bulk crystal, in VASP (2 atoms): 307 s on 16 vCPUs (AMD EPYC).", "PBEsol relaxation of a bulk crystal, in VASP, 2 runs (2 atoms): 12 to 25 s each on 16 vCPUs (AMD EPYC).", "PBEsol bands of a bulk crystal, in VASP (2 atoms): 85 s on 16 vCPUs (Intel Xeon).", "RPBE relaxation of a bulk crystal, in VASP, 2 runs (2 atoms): 9 to 28 s each on 16 vCPUs (AMD EPYC).", "RPBE bands of a bulk crystal, in VASP (2 atoms): 112 s on 16 vCPUs (AMD EPYC).", "PBEsol bands with spin–orbit coupling of a bulk crystal, in VASP (2 atoms): 344 s on 16 vCPUs (AMD EPYC).", "PBEsol relaxation of a wire, in VASP, 2 runs (6 atoms): 169 to 186 s each on 16 vCPUs (AMD EPYC).", "r²SCAN relaxation of a wire, in VASP, 2 runs (6 atoms): 126 to 134 s each on 16 vCPUs (AMD EPYC).", "r²SCAN single point of a wire, in VASP, 5 runs (6 atoms): 123 to 294 s each on 16 vCPUs (AMD EPYC, Intel Xeon).", "r²SCAN bands of a wire, in VASP (6 atoms): 1,104 s on 16 vCPUs (Intel Xeon).", "r²SCAN single point of a bulk crystal, in VASP (2 atoms): 185 s on 16 vCPUs (AMD EPYC).", "PBEsol bands of a wire, in VASP (6 atoms): 459 s on 16 vCPUs (AMD EPYC).", "PBEsol single point of a wire, in VASP (6 atoms): 74 s on 16 vCPUs (AMD EPYC).", "PBEsol single point of a bulk crystal, in VASP (2 atoms): 50 s on 16 vCPUs (AMD EPYC).", "RPBE bands of a wire, in VASP (6 atoms): 401 s on 16 vCPUs (Intel Xeon).", "RPBE single point of a wire, in VASP (6 atoms): 65 s on 16 vCPUs (Intel Xeon).", "RPBE single point of a bulk crystal, in VASP (2 atoms): 75 s on 16 vCPUs (AMD EPYC).", "PBEsol bands with spin–orbit coupling of a wire, in VASP (6 atoms): 746 s on 16 vCPUs (Intel Xeon)."]}